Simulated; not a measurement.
{"title": "CH₃Cl breaking its C–Cl bond, on bare cubic TaN(100), distorted", "sort": "an etchant's dissociation", "process": "chemical etching, by neutral molecules or atoms in a vacuum, with no ions, light or solvent", "equation": "the surface + CH₃Cl(g) → CH₃ (on 1 Ta) + Cl (on 1 Ta)", "notation": "A star marks an atom that is bound to the rest of the solid, a dot a dangling bond, and (g) one molecule or atom in the gas.", "surface": "bare cubic TaN(100), distorted.", "molecules": ["CH₃Cl, chloromethane"], "series": [{"series": "A molecule breaks one of its bonds on a bare surface (the surface: bare cubic TaN(100), distorted)", "what_changes": "the etchant", "here": "CH₃Cl"}, {"series": "A molecule breaks one of its bonds on a bare surface (the etchant: CH₃Cl)", "what_changes": "the surface and its site", "here": "bare cubic TaN(100), distorted"}], "method": {"slab": "The slab was cut from the bulk crystal, with 3 atomic layers. The lowest is held at the bulk's places. The best arrangements from annealing with the learned potential PET-MAD-S were at most 0.01 eV lower in DFT. For this record DFT relaxed all but the 32 held atoms of the slab's 96 (Ta₄₈N₄₈), in a periodic cell of 12.41 by 12.41 Å at 90° (1.54 nm²) that is 22.5 Å high.", "dft": "Plane-wave PAW DFT, with a cutoff of 510 eV (around which the plane waves fade out), a 3×3 mesh of k-points centred on Γ, Gaussian smearing of 0.2 eV and a dipole correction. Each gas is one molecule in a box, at the same cutoff. Structures were converged on r²SCAN+rVV10's own forces, to 0.03 eV/Å unless a doubt says otherwise, by our optimiser, in which a learned potential only chooses the next point. Each energy is then a single point with a search for lower electronic states, magnetic ones included. The values in rev-vdW-DF2 and RPBE are such single points on r²SCAN+rVV10's structures, and not those methods' own minima or saddles. RPBE has no dispersion term, so can put a state that dispersion binds, as it does a large adsorbed molecule, far too high.", "search": "Paths were searched with the potential PET-MAD (PET-MAD-S 1.6, learned from r²SCAN without spin), with D3(BJ) added. From 8 choices of reacting atoms it relaxed 107 poses with the bonds half made, tried to climb from 17 of them to saddles, and drove the bonds from 10 other starts, and found 16 paths, repeats included. The choices were of these sorts: with only Cl drawn to Ta; with Cl drawn to Ta and C to N; with Cl drawn to Ta and C to Ta. 3 of the lowest paths were then tried in DFT. Each saddle has a negative curvature in DFT, and was followed down on both sides. A lower path, or another reaction altogether, may exist. Any barrier between the gas and the path's start wasn't searched for in DFT. Beside those counts, a second search from 40 new starts, with another learned potential, offered DFT no further path. The lowest product was also sought by a second search, from new starts. ", "zero_point_terms": "They are harmonic, from the vibrations of 17 atoms at and around the reacting bonds, with all the others held.", "warnings": "The optimiser's points go through the program's interface for dynamics, which can warn of a trajectory's energy whenever the search jumps to an unrelated structure. A real change of electronic state at a given structure shows against its single point, and is then listed as a doubt."}, "known_errors": ["This sort of step hasn't been checked against measurements. Where 17 saddles from the same search were set against experiments, mostly for small molecules on silicon and metals, r²SCAN+rVV10's energy from the gas was off by 0.38 eV on average (70% of their mean size), and too low in 16. In a related check of 14 measured bonds of H, O, Cl and I atoms to metals, r²SCAN+rVV10 overbound by a mean 12% (28% in the four with a halogen), where RPBE erred by 5%.", "In a random 44 steps with a whole barrier, a harder search from another seed moved that by a mean 0.04 eV (3%), and lowered no highest saddle by over 0.05 eV, but in two it found only a barrier 0.3 or 0.5 eV (5 or 48%) higher. Of eight with a partial or stray path, it lowered one by 1.05 eV (75% of those barriers' mean). Of 11 with no barrier, it gave a saddle in one. ", "Energies are electronic ones, extrapolated to no smearing, with no zero-point, thermal or entropy terms and no spin–orbit coupling. They hold for this slab and coverage, and the slab's size wasn't varied for this case."], "doubts": ["Real cubic TaN has vacancies. This perfect, thin slab distorts, which lifts one top N in four and lowers the energy by about 0.17 eV for each top Ta. That pattern is this cell's, not a measured one, and an adsorbate can change it.", "Some of these results are doubtful; see the notes after them."], "reacting_bonds": {"mechanism_searched": "One C–Cl bond parts. The halves were drawn towards open atoms of the surface, but are free to end anywhere, or to part further.", "site_and_mechanism": "with Cl drawn to Ta and C to Ta", "bonds_to_break": ["Cl101–C97"], "pairs_that_the_search_drew_together": ["Ta65–Cl101", "Ta70–C97"]}, "outcome": "One saddle was found on the path. The lowest product found with no other bond of the gas parted is another form of CH₃ (on 1 Ta) + Cl (on 1 Ta). Only the Cl meets the surface at the saddle. The CH₃ then lands on Ta77, and Ta70 takes no part. ", "values": [{"quantity": "barrier", "definition": "The energy of the saddle less that of the path's start.", "eV": {"r²SCAN+rVV10": 0.3, "rev-vdW-DF2": 0.3, "RPBE": 0.28}, "agreement": "The slab's 2 methods with dispersion span 0.00 eV, or 0% of r²SCAN+rVV10's value.", "zero_point_term_to_add_eV": {"r²SCAN+rVV10": -0.09}}, {"quantity": "saddle's energy from the gas", "definition": "The energy of the saddle less that of the reactants apart. It's negative where the saddle lies below the gas's level.", "eV": {"r²SCAN+rVV10": -0.31, "rev-vdW-DF2": -0.02, "RPBE": 0.77}, "agreement": "The slab's 2 methods with dispersion agree on the sign, and span 0.29 eV, or 94% of r²SCAN+rVV10's value. RPBE, without dispersion, has the opposite sign to r²SCAN+rVV10.", "zero_point_term_to_add_eV": {"r²SCAN+rVV10": -0.04}}, {"quantity": "reverse barrier", "definition": "The energy of the saddle less that of the path's end.", "eV": {"r²SCAN+rVV10": 3.05, "rev-vdW-DF2": 2.74, "RPBE": 2.74}, "agreement": "The slab's 2 methods with dispersion span 0.31 eV, or 10% of r²SCAN+rVV10's value.", "zero_point_term_to_add_eV": {"r²SCAN+rVV10": -0.03}}, {"quantity": "largest rise", "definition": "Each method's own largest rise from one state to a later one, between the reactants and the products, among the states that it calculated. In r²SCAN+rVV10 it's from the path's start to the saddle.", "eV": {"r²SCAN+rVV10": 0.3, "rev-vdW-DF2": 0.3, "RPBE": 0.77}, "agreement": "The slab's 2 methods with dispersion span 0.00 eV, or 0% of r²SCAN+rVV10's value.", "zero_point_term_to_add_eV": {"r²SCAN+rVV10": -0.09}}, {"quantity": "adsorption energy", "definition": "The energy of the path's start less that of the reactants apart. It's negative where the gas binds, before it reacts. Only places near the reacting sites were searched.", "eV": {"r²SCAN+rVV10": -0.61, "rev-vdW-DF2": -0.32, "RPBE": 0.48}, "agreement": "The slab's 2 methods with dispersion agree on the sign, and span 0.29 eV, or 48% of r²SCAN+rVV10's value. RPBE, without dispersion, has the opposite sign to r²SCAN+rVV10.", "zero_point_term_to_add_eV": {"r²SCAN+rVV10": 0.05}}, {"quantity": "reaction energy", "definition": "The energy of the path's end less that of the reactants apart. It's negative where the step releases energy. The product is the minimum in which this path ends, and may not be the lowest.", "eV": {"r²SCAN+rVV10": -3.36, "rev-vdW-DF2": -2.76, "RPBE": -1.97}, "agreement": "The slab's 2 methods with dispersion agree on the sign, and span 0.60 eV, or 18% of r²SCAN+rVV10's value. RPBE, without dispersion, has the same sign as r²SCAN+rVV10.", "zero_point_term_to_add_eV": {"r²SCAN+rVV10": -0.02}}, {"quantity": "reaction energy to the lowest product found", "definition": "The energy of the same bond's splitting, to the lowest product of a separate search over sites and conformers, which a learned potential proposed and DFT relaxed. No path to that product is given. This case's series take this value. Its route or site: with only Cl drawn to Ta. In it Ta65 is bonded to N96, N84, N93, N49, N81 and Cl101; C97 is bonded to H98, H100, H99 and Ta80; Cl101 is bonded to Ta65.", "eV": {"r²SCAN+rVV10": -3.52, "rev-vdW-DF2": -3.07, "RPBE": -2.44}, "agreement": "The slab's 2 methods with dispersion agree on the sign, and span 0.45 eV, or 13% of r²SCAN+rVV10's value. RPBE, without dispersion, has the same sign as r²SCAN+rVV10."}], "rate_constants": {"about": "log₁₀ of rates in s⁻¹ over one saddle at one site, by harmonic transition-state theory. Each takes its method's energies, and r²SCAN+rVV10's quantum vibrations of the atoms that the zero-point terms cover, with those under 50 cm⁻¹ raised to that. The spread is that of the methods with dispersion. It isn't the whole error, since tunnelling, other paths, anharmonic motion and the other atoms' entropy are left out. None is given where a barrier is too low for the theory, or from a molecule that the method binds by under 3kT. They haven't been checked against measurements, and aren't rates of growth or etching.", "tables": [{"of": "From the gas over the saddle. It's for a free site and an ideal gas at 1 Torr, and holds while adsorbed molecules mostly desorb again. None is given where they would mostly fill the site.", "rates": [{"celsius": 25, "log10_per_second": {"r²SCAN+rVV10": null, "rev-vdW-DF2": 3.0, "RPBE": -10.3}}, {"celsius": 250, "log10_per_second": {"r²SCAN+rVV10": null, "rev-vdW-DF2": 3.0, "RPBE": -4.6}}, {"celsius": 600, "log10_per_second": {"r²SCAN+rVV10": null, "rev-vdW-DF2": 3.2, "RPBE": -1.4}}]}, {"of": "From the path's start over the saddle. The molecule can desorb instead, so this doesn't rank gases by how readily they react.", "rates": [{"celsius": 25, "log10_per_second": {"r²SCAN+rVV10": 9.1, "rev-vdW-DF2": 9.3, "RPBE": null}, "spread_in_decades": 0.2}, {"celsius": 250, "log10_per_second": {"r²SCAN+rVV10": 10.9, "rev-vdW-DF2": 11.0, "RPBE": null}, "spread_in_decades": 0.1}, {"celsius": 600, "log10_per_second": {"r²SCAN+rVV10": 12.0, "rev-vdW-DF2": 12.0, "RPBE": null}, "spread_in_decades": 0.0}]}, {"of": "Backwards from the path's end over the saddle.", "rates": [{"celsius": 25, "log10_per_second": {"r²SCAN+rVV10": -37.9, "rev-vdW-DF2": -32.8, "RPBE": -32.6}, "spread_in_decades": 5.1}, {"celsius": 250, "log10_per_second": {"r²SCAN+rVV10": -15.7, "rev-vdW-DF2": -12.8, "RPBE": -12.7}, "spread_in_decades": 2.9}, {"celsius": 600, "log10_per_second": {"r²SCAN+rVV10": -3.9, "rev-vdW-DF2": -2.1, "RPBE": -2.1}, "spread_in_decades": 1.8}]}]}, "notes": ["In rev-vdW-DF2 the atoms' moments differ much from r²SCAN+rVV10's in the surface before the step, the path's start, the saddle and the path's end.", "In RPBE the atoms' moments differ much from r²SCAN+rVV10's in the surface before the step, the path's start, the saddle and the path's end."], "states": {"about": "All of these are r²SCAN+rVV10's, unless a key names another method. An atom's number is its place in the cell, and a bonded neighbour is any atom within about 1.3 times the sum of the covalent radii, which at a saddle can be a mere contact. Energies count from the surface before the step, with any arriving gas far away. An imaginary wavenumber is from DFT's curvature along a direction that the optimiser's model gave, so its size is a lower limit. Stiff vibrations are the harmonic ones above 1300 cm⁻¹, of the atoms around the reacting bonds alone. Atoms' moments are Hirshfeld's. Where a molecule has no bound empty level, its LUMO is a state of its box. A d band's centre is taken from 10 eV below the Fermi level to 5 eV above. The dipole is the whole cell's, and is positive where its positive end is on top.", "in_order": [{"state": "the surface before the step", "is": "a minimum", "bonded_neighbours_Å": {"Ta65": "N49 2.13, N81 2.15, N84 2.21, N93 2.26, N96 2.31", "Ta70": "N54 2.12, N81 2.15, N82 2.19, N85 2.20, N86 2.38"}, "bader_charges_e": {"Ta65": 1.81, "Ta70": 1.82}, "moments_muB": {"cell": 0.12, "Ta65": 0.01, "Ta70": -0.01}, "work_function_eV": 3.34, "d_band_centres_from_the_fermi_level_eV": {"Ta65": -0.02, "Ta70": -0.02}, "dipole_e_Å": 0.33}, {"state": "the arriving gas", "is": "a molecule of CH₃Cl", "lengths_Å": {"Cl101–C97": 1.78}, "stiff_vibrations_per_cm": [1375, 1478, 1480, 3066, 3168, 3169], "bonded_neighbours_Å": {"C97": "H100 1.09, H99 1.09, H98 1.09, Cl101 1.78", "Cl101": "C97 1.78"}, "bader_charges_e": {"C97": 0.17, "Cl101": -0.3}, "homo_lumo_gap_eV": {"r²SCAN+rVV10": 7.02}}, {"state": "the path's start", "is": "a minimum", "energy_eV": -0.61, "lengths_Å": {"Cl101–C97": 1.8, "Ta65–Cl101": 2.67, "Ta70–C97": 6.5}, "stiff_vibrations_per_cm": [1348, 1454, 1468, 3048, 3153, 3175], "bonded_neighbours_Å": {"Ta65": "N96 2.18, N49 2.18, N84 2.20, N93 2.27, N81 2.32, Cl101 2.67", "Ta70": "N54 2.11, N86 2.17, N82 2.22, N85 2.22, N81 2.30", "C97": "H100 1.09, H99 1.09, H98 1.09, Cl101 1.80", "Cl101": "C97 1.80, Ta65 2.67"}, "bader_charges_e": {"Ta65": 1.9, "Ta70": 1.85, "C97": 0.12, "Cl101": -0.32, "sum over the atoms from the gas": -0.01}, "moments_muB": {"cell": 0.26, "Ta65": 0.0, "Ta70": 0.01, "C97": 0.0, "Cl101": 0.0}, "work_function_eV": 2.9, "dipole_e_Å": 0.73, "other_bonds_since_the_reactants": "Ta35–N94 parted"}, {"state": "the saddle", "is": "a saddle", "energy_eV": -0.31, "lengths_Å": {"Cl101–C97": 2.14, "Ta65–Cl101": 2.48, "Ta70–C97": 6.8}, "imaginary_wavenumber_per_cm": 455, "stiff_vibrations_per_cm": [1421, 1424, 3069, 3230, 3243], "bonded_neighbours_Å": {"Ta65": "N96 2.18, N84 2.21, N49 2.22, N93 2.26, N81 2.32, Cl101 2.48", "Ta70": "N54 2.11, N86 2.17, N82 2.21, N85 2.22, N81 2.29", "C97": "H100 1.08, H99 1.08, H98 1.08, Cl101 2.14", "Cl101": "C97 2.14, Ta65 2.48"}, "bader_charges_e": {"Ta65": 1.98, "Ta70": 1.86, "C97": -0.01, "Cl101": -0.47, "sum over the atoms from the gas": -0.34}, "moments_muB": {"cell": -0.12, "Ta65": -0.02, "Ta70": 0.01, "C97": -0.28, "Cl101": -0.08}, "work_function_eV": 3.28, "dipole_e_Å": 0.41, "other_bonds_since_the_reactants": "Ta35–N94 parted"}, {"state": "the path's end", "is": "a minimum", "energy_eV": -3.36, "lengths_Å": {"Cl101–C97": 3.53, "Ta65–Cl101": 2.39, "Ta70–C97": 7.03}, "stiff_vibrations_per_cm": [1416, 1421, 2980, 3048, 3070], "bonded_neighbours_Å": {"Ta65": "N96 2.18, N84 2.22, N93 2.25, N49 2.27, N81 2.34, Cl101 2.39", "Ta70": "N54 2.10, N86 2.17, N85 2.21, N82 2.22, N81 2.28", "C97": "H99 1.09, H98 1.10, H100 1.10, Ta77 2.19", "Cl101": "Ta65 2.39"}, "bader_charges_e": {"Ta65": 2.07, "Ta70": 1.88, "C97": -0.42, "Cl101": -0.67, "sum over the atoms from the gas": -1.15}, "moments_muB": {"cell": 1.25, "Ta65": 0.01, "Ta70": 0.01, "C97": 0.0, "Cl101": 0.0}, "work_function_eV": 3.91, "dipole_e_Å": -0.18, "other_bonds_since_the_reactants": "Ta77–C97 formed, and Ta35–N94 parted"}]}, "structures": {"about": "Positions in Å of the reacting groups and the atoms that hold them, with the vacuum along +z. The minima and saddles are r²SCAN+rVV10's. The slab is periodic in its plane, so two bonded atoms may be printed a cell apart.", "the path's start": "N49 4.66 4.88 8.08; N54 7.70 7.99 8.12; Ta65 4.61 4.55 10.23; Ta70 7.86 7.83 10.21; Ta77 1.48 4.58 10.19; N81 6.23 6.21 10.31; N82 6.22 9.28 10.53; N84 6.21 3.06 10.45; N85 9.33 6.20 10.53; N86 9.31 9.33 10.81; N93 3.10 6.22 10.38; N96 3.03 3.11 10.63; C97 3.15 4.84 13.56; H98 2.72 5.73 13.11; H99 2.60 3.95 13.29; H100 3.26 4.95 14.64; Cl101 4.81 4.66 12.88", "the saddle": "N49 4.67 4.88 8.09; N54 7.71 7.99 8.12; Ta65 4.61 4.56 10.29; Ta70 7.86 7.83 10.21; Ta77 1.47 4.59 10.19; N81 6.23 6.22 10.30; N82 6.22 9.28 10.53; N84 6.22 3.05 10.42; N85 9.33 6.20 10.53; N86 9.31 9.33 10.80; N93 3.09 6.23 10.37; N96 3.02 3.10 10.60; C97 2.80 4.82 13.64; H98 2.43 5.72 13.15; H99 2.36 3.89 13.32; H100 3.03 4.92 14.69; Cl101 4.76 4.68 12.77", "the path's end": "N49 4.67 4.88 8.11; N54 7.71 7.99 8.12; Ta65 4.59 4.57 10.35; Ta70 7.85 7.83 10.21; Ta77 1.50 4.62 10.41; N81 6.24 6.23 10.29; N82 6.22 9.29 10.50; N84 6.23 3.07 10.36; N85 9.33 6.21 10.55; N86 9.30 9.32 10.80; N93 3.09 6.24 10.38; N96 3.02 3.08 10.58; C97 1.29 4.72 12.58; H98 0.24 4.84 12.90; H99 1.69 3.83 13.07; H100 1.85 5.58 12.97; Cl101 4.82 4.64 12.73"}, "notes_on_the_results": {"doubts": ["The program warned of the electronic state or energy of the lowest product (changed order).", "By the path's start, Ta35–N94 parted too. The search didn't ask for that, and the energies include it.", "The program warned of the electronic state or energy of the path's start (changed order, unconfirmed state).", "The program warned of the electronic state or energy of the saddle (changed order, unconfirmed state).", "The program warned of the electronic state or energy of the path's end (unconfirmed state)."]}, "run_times": ["search for the step's paths with the learned potential PET-MAD and D3(BJ) (101 atoms): 1,270 s on 16 vCPUs (AMD EPYC).", "starts for a second search with the learned potential PET-MAD and D3(BJ) (101 atoms): 196 s on 8 vCPUs (AMD EPYC).", "searches for saddles and their ends with a learned potential, and not DFT (101 atoms): 64 s on one shared H100.", "r²SCAN+rVV10 relaxation, with the learned potential PET-MAD choosing the steps (96 atoms): 285 s on 16 vCPUs (AMD EPYC).", "a run of the DFT code that needed more memory (96 atoms): 7,066 s on 16 vCPUs (AMD EPYC).", "r²SCAN+rVV10 single point, with a search for lower electronic states, 13 runs (96 to 101 atoms): 2,298 to 8,411 s each on 32 vCPUs (AMD EPYC, AMD EPYC 9755).", "r²SCAN+rVV10 relaxation of a molecule in the DFT code, with the learned potential PET-MAD choosing the steps (5 atoms): 14 s on 8 vCPUs (AMD EPYC).", "r²SCAN+rVV10 single point of a molecule in the DFT code, with a search for lower electronic states (5 atoms): 18 s on 8 vCPUs (AMD EPYC).", "r²SCAN+rVV10 search for saddles and their ends in the DFT code, with the learned potential PET-MAD choosing the steps (101 atoms): 49,465 s on 32 vCPUs (AMD EPYC).", "r²SCAN+rVV10 relaxation, with the learned potential PET-MAD choosing the steps, 6 runs (101 atoms): 5,811 to 8,898 s each on 32 vCPUs (AMD EPYC 9755, Intel Xeon).", "search for the lowest product with the learned potential PET-MAD and D3(BJ) (101 atoms): 286 s on 16 vCPUs (AMD EPYC 9755).", "first guesses at the step's saddles with the learned potential PET-MAD and D3(BJ) (101 atoms): 406 s on 16 vCPUs (AMD EPYC 9755).", "relaxations with a learned potential, and not DFT (101 atoms): 37 s on one shared H100.", "checks of the proposed structures with the learned potential PET-MAD and D3(BJ) (101 atoms): 42 s on 8 vCPUs (AMD EPYC 9755).", "rev-vdW-DF2 single point, with a search for lower electronic states, 3 runs (96 to 101 atoms): 418 to 1,077 s each on 32 vCPUs (AMD EPYC, AMD EPYC 9755).", "RPBE single point, with a search for lower electronic states, 3 runs (96 to 101 atoms): 628 to 1,941 s each on 32 vCPUs (AMD EPYC 9755, Intel Xeon).", "rev-vdW-DF2 single point of a molecule in the DFT code, with a search for lower electronic states (5 atoms): 15 s on 8 vCPUs (AMD EPYC).", "RPBE single point of a molecule in the DFT code, with a search for lower electronic states (5 atoms): 9 s on 8 vCPUs (AMD EPYC).", "rev-vdW-DF2 single points on 3 structures in the DFT code, with a search for lower electronic states, 2 runs (101 atoms): 2,285 to 2,864 s each on 32 vCPUs (AMD EPYC 9755).", "RPBE single points on 3 structures in the DFT code, with a search for lower electronic states, 2 runs (101 atoms): 5,005 to 5,666 s each on 32 vCPUs (AMD EPYC 9755).", "r²SCAN+rVV10 force constants by finite differences in the DFT code, 7 runs (101 atoms): 8,384 to 22,146 s each on 32 vCPUs (AMD EPYC, AMD EPYC 9755, Intel Xeon 6975P-C).", "r²SCAN+rVV10 force constants by finite differences in the DFT code (5 atoms): 63 s on 8 vCPUs (AMD EPYC).", "r²SCAN+rVV10 force constants by finite differences in the DFT code, 2 runs (96 atoms): 7,214 to 9,305 s each on 16 vCPUs (AMD EPYC 9755, Intel Xeon 6975P-C).", "r²SCAN+rVV10 search for a saddle and its ends in the DFT code, with the learned potential PET-MAD choosing the steps (101 atoms): 18,021 s on 32 vCPUs (AMD EPYC 9755)."]}